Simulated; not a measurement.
{"property": "migration barrier of a dopant or an impurity", "host": "Y2O3", "host_structure": "bixbyite", "guest": "Ru", "defect": "interstitial Ru", "charge": 1, "unpaired_electrons": 1, "choice_of_charge": "A rough first look in r²SCAN tried the charges +4, +3, +2 and +1. This one was taken as the lowest of those over part of the gap. It needn't be the stable one at a given Fermi level.", "definition": "The highest point of the lowest path that was found on which the guest can travel without end in at least one direction, counted from the defect's lowest form (a form is a relaxed local minimum), at a fixed charge and spin. As for diffusion in equilibrium, the path needn't pass through that form, though a guest that starts there has to get out of it first. The guest may take a host atom's site while that atom stays beside it (within 3.3 Å for the lowest form, unless the path has a lower one, and about 4.7 Å on the way, or 0.3 Å more in the larger cell). It leaves out the energy to form the defect, and any trapping at others.", "method": "Plane-wave PAW DFT in our DFT code, on the host's r²SCAN lattice, with the supercell fixed and all atoms free. Forms were relaxed from many starts and joined by climbing-image elastic bands, in r²SCAN at 420 eV, in 80 sites with one mean-value k-point. The search then went on from its low forms and hops in 320 sites with the Γ point. In all it took 212 relaxations and 112 bands in r²SCAN. r²SCAN's barrier is from single points on the deciding structures, at 520 eV with one mean-value k-point. HSE06's adds to each of those the change from r²SCAN to HSE06 in the 80-site cell, where both relaxed the forms and the bands. HSE06 had no search of its own. The number of unpaired electrons was held, and a path on which it changes could be lower. A charged cell has a uniform background, and no correction, which would nearly cancel in a barrier. There is no zero-point, thermal, spin–orbit or added dispersion term.", "known_errors": "Against measured barriers of interstitials, r²SCAN missed 13 in covalent semiconductors, mostly silicon, by 0.11 eV on average (at worst 0.75 too low); 5 of H, Li and He in TiO₂, SnO₂ and In₂O₃ by 0.42 eV on average (at worst 1.15 too low); and 10 loosely measured ones, most in nitrides, by 0.43 eV on average (at worst 1.15 too low). HSE06 did about as well. None was of a halogen or in HfO₂, ZrO₂ or Al₂O₃, and a measured barrier can include trapping or be along a harder direction. The search can miss a lower form or path. A second one, with other random starts and twice the effort, moved 3 of 97 barriers by over 0.1 eV. VASP, on the same structures, came within 0.02 eV of 18 r²SCAN barriers of closed-shell defects in hosts with a gap, on average, and 0.11 at worst.", "doubts": ["Some of these results are doubtful; see the notes after them."], "migration_barrier_eV": {"r2SCAN": 2.27, "HSE06": 2.38}, "r2SCAN_barrier_is_for_travel": "in all three dimensions", "directions": {"about": "These are r²SCAN's as relaxed, and those by extent count from form A. Directions and planes are in the conventional cell, and stand for their equivalents, which together may span more dimensions than one path does. All but the lowest had a lighter search, and so are upper bounds.", "r2SCAN_barriers_by_extent_of_travel_eV": {"in all three dimensions": 2.27}}, "path": {"about": "Structures and energies here are r²SCAN's as relaxed, before the final single points, and energies count from form A. A letter stands for all of a form's copies by symmetry, and a hop may be taken either way. Up to five of the lowest forms are listed, with those on the path. Other atoms than those named may lie well off their sites.", "forms": {"A": {"r2SCAN_energy_eV": 0.0, "is": "Ru between the sites. Nearest to the guest are 4 O at 2.20 to 2.21 Å and 2 O at 2.46 Å."}, "B": {"r2SCAN_energy_eV": 0.84, "is": "Ru between the sites. Nearest to the guest are 5 O at 2.19 to 2.44 Å, 4 Y at 2.61 to 2.73 Å and 1 O at 2.66 Å."}, "C": {"r2SCAN_energy_eV": 0.97, "is": "Ru between the sites. Nearest to the guest are 4 O at 1.99 to 2.25 Å."}, "D": {"r2SCAN_energy_eV": 1.02, "is": "Ru between the sites. Nearest to the guest are 4 O at 1.98 to 2.25 Å."}, "E": {"r2SCAN_energy_eV": 2.02, "is": "Ru between the sites, with a displaced Y atom 2.5 Å from it. Nearest to the guest are 4 O at 2.06 to 2.23 Å and 1 Y at 2.52 Å."}}, "hops": [{"hop": 1, "between": ["B", "C"], "largest_moves": "Ru by 1.8 Å", "r2SCAN_energies_along_it_eV": [0.84, 1.05, 1.56, 2.27, 1.43, 0.97], "is_the_highest": true, "its_moments_or_occupations_change_on_the_way": true}, {"hop": 2, "between": ["C", "C"], "largest_moves": "Ru by 0.9 Å", "r2SCAN_energies_along_it_eV": [0.97, 1.06, 1.1, 1.05, 0.97]}], "a_sequence_of_hops_that_repeats": [1, 2, 1], "at_the_highest_saddle": "Nearest to the guest are 3 O at 1.95 to 2.20 Å.", "r2SCAN_top_of_the_lowest_path_found_that_passes_through_A_as_relaxed_eV": 2.92}, "other_spins_with_energies_over_this_lowest_form": [{"unpaired_electrons": 3, "lowest_form_eV": {"r2SCAN": 0.93, "HSE06": 0.93}, "top_of_its_path_eV": {"r2SCAN": 2.1, "HSE06": 2.14}}], "r2SCAN_as_relaxed_by_sites_in_the_supercell_eV": {"80": 2.32, "320": 2.27, "80, for the larger cell's form and saddle": 2.32}, "structures": {"about": "The cells are the host's r²SCAN ones. The atoms are those within 4.5 Å of the guest, in Å from it, as r²SCAN relaxed them. The saddle needn't lie beside the lowest form.", "space_group": "Ia-3 (206)", "conventional_cell_ang": [[10.609, 0.0, 0.0], [0.0, 10.609, 0.0], [0.0, 0.0, 10.609]], "supercell_ang": [[-10.609, 10.609, 10.609], [10.609, -10.609, 10.609], [10.609, 10.609, -10.609]], "lowest_form": ["Ru 0.00 0.00 0.00", "O -1.20 1.10 1.49", "O 1.20 -1.10 -1.49", "O -1.09 1.47 -1.23", "O 1.09 -1.47 1.23", "O 1.66 1.32 1.24", "O -1.66 -1.32 -1.24", "Y 0.06 2.76 0.35", "Y -0.06 -2.76 -0.35", "Y 2.77 -0.29 0.03", "Y -2.77 0.29 -0.03", "Y 0.36 0.03 2.79", "Y -0.36 -0.03 -2.79", "O -1.28 -1.15 3.72", "O 1.28 1.15 -3.72", "O 1.17 3.72 -1.28", "O -1.17 -3.72 1.28", "O 3.73 1.30 -1.17", "O -3.73 -1.30 1.17", "O -1.60 4.03 1.16", "O 1.60 -4.03 -1.16"], "highest_saddle": ["Ru 0.00 0.00 0.00", "O -1.06 -1.61 -0.29", "O 1.78 0.96 -0.15", "O -0.23 0.87 2.00", "Y 1.09 -0.73 -2.20", "Y -2.16 -0.54 1.46", "O -0.51 0.88 -2.75", "Y 0.74 2.68 0.96", "O 2.12 -2.05 -0.71", "Y 0.69 -2.81 0.95", "O -3.16 0.51 -0.26", "O -0.70 -2.00 2.58", "Y -2.19 2.08 -1.64", "Y 3.40 -0.53 0.61", "O 2.23 -1.57 2.21", "O -0.64 3.39 -0.68", "Y 0.74 -0.52 3.58", "O -0.33 -1.97 -3.26", "Y -1.64 -3.23 -1.75", "O 2.40 0.64 -3.19", "Y 3.06 2.23 -1.70", "O -3.24 1.00 2.63", "O -0.33 -4.42 -0.24", "O 2.23 3.83 -0.33", "O -0.77 3.79 2.23", "Y -1.92 -0.52 -4.01"]}, "notes_on_the_results": {"doubts": ["If the spin changes on the way, to 3 unpaired electrons, the barrier in r²SCAN could be as low as 2.10 eV. The crossing between the spins wasn't calculated.", "If the spin changes on the way, to 3 unpaired electrons, the barrier in HSE06 could be as low as 2.14 eV. The crossing between the spins wasn't calculated."]}, "warnings_in_any_run_including_those_set_aside": {"cutoff_below_recommended": "The cutoff of 420 eV is below the recommended 500 eV.", "changed_orbitals": "An atom's p, d or f electrons moved to other orbitals or atoms between two SCF runs.", "changed_spin": "The magnetic moment of an atom or the cell changed by 0.4 Bohr magnetons between two SCF runs.", "neb_electronic_states": "The barrier may be based on energies from two different electronic states.", "neb_end_point": "The last end point is at least 0.169 eV higher than another geometry on the same side of the energy maximum, so the barrier from this end point is underestimated.", "lost_moment": "An atom or the cell lost its initial magnetic moment.", "barrier_in_doubt": "The path is highest at an end point, so it has no barrier, to the accuracy of force_tolerance."}, "run_times": ["a first look at one charge, with several r²SCAN relaxations side by side, in our DFT code (81 atoms): 633 s on 16 vCPUs (AMD EPYC).", "a stretch of the search, which is many r²SCAN relaxations and elastic bands, in our DFT code, 7 runs (81 atoms): 4,848 to 8,334 s each on 16 vCPUs (AMD EPYC).", "r²SCAN single point, in our DFT code, 6 runs (81 atoms): 15 to 28 s each on 16 vCPUs (AMD EPYC).", "a stretch of the search, which is many r²SCAN relaxations and elastic bands, in our DFT code, 2 runs (321 atoms): 4,978 to 8,969 s each on 32 vCPUs (AMD EPYC).", "r²SCAN single point, at the higher cutoff and on the finer mesh, in our DFT code, 4 runs (321 atoms): 331 to 772 s each on 16 vCPUs (AMD EPYC).", "relaxations in r²SCAN and then in HSE06, in our DFT code, 2 runs (81 atoms): 193 to 221 s each on 16 vCPUs (AMD EPYC).", "elastic bands in r²SCAN and then in HSE06, with their ends' relaxations, in our DFT code, 2 runs (81 atoms): 1,638 to 2,715 s each on 16 vCPUs (AMD EPYC).", "HSE06 single point, in our DFT code, 2 runs (81 atoms): 182 to 215 s each on 16 vCPUs (AMD EPYC)."]}